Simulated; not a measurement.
{"formula": "SrCaY2In4", "space_group": "R-3m", "property": "orbital make-up of the electronic states", "method": {"name": "r²SCAN, with Löwdin's projections of the states", "program": "our DFT code", "known_error": "In our tests on 61 crystals, our DFT code and VASP agreed within 0.05 eV on a centre and 1 point on a share nine times in ten, but another choice of orbitals often changes a share by 10 to 60% of itself, and typically moves a centre by 0.1 eV, or by 0.3 for an early metal's d and 0.7 for a metal's p."}, "notes": ["Our DFT code projects the states on free atoms' orbitals, made orthogonal by Löwdin's method, and our own script averages over energy, so counts and shares are approximate.", "A shell's centre is the mean energy of the middle 80% of its filled states, over all its element's atoms, and its marks are the means around their 10% and 90% points. Its count includes its share of the bonds, so a formally empty shell has one too.", "Energies are from the Fermi level, and states are counted down to −17 eV. A shell may have gaps between its marks, so its centre is a mean and needn't be a level. Weight in a distant band can pull a mark far out, and the centre too.", "Densities of states are of both spins, and are converged to about 5%, except beside narrow peaks and in dips. Those at the Fermi level are averaged over about 0.1 eV, so beside a steep edge they take in its tail.", "The rest of the states lies in shells that aren't named, such as most elements' outer s, or in no orbital, as between the atoms. Most metals' empty p shells aren't projected on, so their neighbours' counts and shares take in part of that weight.", "The empty d shells of Sr and Ca are projected on for the shares, and not for the counts.", "The d shells of Sr, Ca and Y are wide enough to take in part of the neighbours' states, so their weight in the filled states and at the Fermi level can be too high.", "These states are calculated without spin–orbit coupling, which would split In 5p."], "structure": {"cell": {"a": 5.43, "c": 26.726}, "sites": [["Sr", "3a", 0, 0, 0], ["Ca", "3b", 0, 0, 0.5], ["Y", "6c", 0, 0, 0.2491], ["In", "6c", 0, 0, 0.1266], ["In", "6c", 0, 0, 0.3772]], "relaxed_in": "r²SCAN", "starting_structure": "a calculated one from the Alexandria database"}, "values": {"filled_shells": {"Y 4d": {"electrons_per_atom": 2.0, "centre_eV": -1.99, "lower_mark_eV": -5.5, "upper_mark_eV": -0.3}, "In 5s": {"electrons_per_atom": 1.4, "centre_eV": -5.59, "lower_mark_eV": -6.9, "upper_mark_eV": -3.0}, "In 5p": {"electrons_per_atom": 2.5, "centre_eV": -1.82, "lower_mark_eV": -4.6, "upper_mark_eV": -0.5}}, "states_at_the_fermi_level_per_eV_per_atom": 0.5, "mean_states_per_eV_per_atom_in_ranges_from_the_fermi_level": {"−1.5 to 0 eV": 0.54, "−0.3 to 0 eV": 0.49, "0 to 0.3 eV": 0.52, "0 to 1.5 eV": 0.99}, "shares_at_the_fermi_level_percent": {"Y 4d": 36, "In 5p": 36, "Sr 4d": 11, "Ca 3d": 8, "In 5s": 5, "the rest": 4}, "states_at_the_fermi_level_per_eV_per_atom_of_its_element": {"Sr 4d": 0.44, "Ca 3d": 0.34, "Y 4d": 0.73, "In 5s": 0.045, "In 5p": 0.36}}, "ground_state": {"method": "r²SCAN", "program": "our DFT code", "energy_above_hull_meV_per_atom": 57, "magnetic_order": "none"}, "notes_on_the_results": {"notes": ["Within 1.5 eV of the Fermi level the density of states, per eV and atom and averaged over about 0.1 eV, is highest (1.93) at +1.25 eV. Within 1.5 eV of the Fermi level it is lowest (0.39) at −0.70 eV."]}, "run_times": {"this_property": ["Our DFT code, r²SCAN single point with density of states, 2 runs (8 atoms, 8×8×8 k-mesh, 14×14×14 k-mesh for the density of states): 26 to 28 s each on 16 vCPUs (AMD EPYC).", "Of these, the runs added for the analysis of the shells (methods run: r²SCAN) used 7.5 vCPU-minutes.", "Of these, the runs added for the analysis of the Fermi level (methods run: r²SCAN) used 6.9 vCPU-minutes.", "A calculation may also rest on runs that weren't added for it."]}}